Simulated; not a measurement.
{"formula": "InSb", "space_group": "F-43m", "property": "a dopant's or impurity's charge states, levels and formation energy", "of": {"defect": "interstitial Cu"}, "series": ["Guests between the atoms in InSb (F-43m)", "Cu between the atoms in different crystals"], "results": {"r²SCAN+rVV10": {"method": {"name": "r²SCAN+rVV10 supercell at one k-point, searched from several starting structures in PBEsol, corrected for its size, and set against HSE06's band edges, with the energies of the states that are stable or nearly so from a larger supercell of 128 atoms at four k-points", "program": "VASP 6.6.1 for the supercells and the alignment of the band edges, and our DFT code for the host's permittivities, gap in HSE06 and competing phases, with our own scripts for the search, the relaxations and the size correction", "known_error": "As it's run here, against 10 measured levels of interstitials (all in Si or Ge), this method was 0.08 eV off on average, or 7% of the gap (18% at worst), where guessing mid-gap is 27% off. Any that it didn't find in the gap (2) count as at its edge. That passed our mark. For impurities of all sorts it missed our pass mark in Ge, since it lacked over a fifth of the levels and it often mistook the change from one guest to another: 29 levels were 24% of the gap off on average, and mostly too high. The tests of the method as it's run here weren't blind: the calculation, and our rules for which values count, were refined after results on those cases had been seen, though nothing was fitted to them. Formation energies were checked only for 8 interstitial 3d metals in Si, and were 0.43 eV (16%) from measured ones on average, and mostly too low.", "formation_energies": "They are VASP's, all lowered by 0.01 eV, which is our DFT code's difference from it on single points at a charge of +1, each with its own elements. That is because VASP's PAW files here are lighter."}, "values": {"host_band_gap_in_HSE06_eV": 0.36, "stable_charges": [1, 0], "transition_levels": [{"charges": "+1/0", "rests_on": "a hydrogen-like model with r²SCAN's band mass", "above_valence_band_eV": 0.36, "below_conduction_band_eV": 0.0, "kind": "shallow donor"}], "formation_energy_with_fermi_level_at_valence_band_top_eV": {"+1": 0.81, "0": 1.17}, "formation_energy_with_fermi_level_in_mid_gap_eV": 0.99, "growth_for_these_energies": {"favours_the_defect": "most", "chemical_potentials_from_elements_at_0_K_eV": {"Cu": 0.0}, "in_equilibrium_with": ["elemental Cu"]}}, "bader_charges": {"method": "Bader's partition of r²SCAN+rVV10's density in our DFT code, on VASP's structures and spins, in units of e. They are usually much smaller than formal charges.", "by_the_cell's_charge": {"+1": {"guest": 0.08, "nearest_neighbours": [{"element": "In", "count": 3, "mean_charge": 0.53, "in_the_perfect_crystal": 0.53}, {"element": "Sb", "count": 3, "mean_charge": -0.53, "in_the_perfect_crystal": -0.53}]}}}, "second_code": {"method": "Our DFT code repeated the stable states in r²SCAN+rVV10 as single points on VASP's structures and spins, with its own PAW files and its own energies of the elements. It then searched each for a lower electronic state, with the spin free and the atoms held. The structures, the band edges, any change in a larger supercell and any hydrogen-like estimate are taken from the first calculation, so those aren't checked.", "formation_energy_from_the_elements_in_mid_gap": {"VASP_eV": 1.0, "dft_eV": 0.99, "difference_as_percent": -0.7}, "search_by_charge": {"+1": "It found no state more than 0.05 eV lower."}}}, "HSE06": {"method": {"name": "HSE06 supercell at one k-point, with the atoms relaxed from where r²SCAN+rVV10 left them after a search in PBEsol, and corrected for its size, with r²SCAN+rVV10's changes of energy in a larger supercell of 128 atoms at four k-points", "program": "Our DFT code, after the semilocal runs in VASP 6.6.1, with our own scripts for the search, the relaxations and the size correction", "known_error": "As it's run here, against 9 measured levels of interstitials (all in Si or Ge), this method was 0.13 eV off on average, or 12% of the gap (28% at worst), where guessing mid-gap is 26% off. Any that it didn't find in the gap (2) count as at its edge. That missed our pass mark, since it lacked over a fifth of the levels. It gave no value for 1 more. For impurities of all sorts it missed our pass mark in Ge, since it lacked over a fifth of the levels and it often mistook the change from one guest to another: 30 levels were 24% of the gap off on average, and mostly too high. The tests of the method as it's run here weren't blind: the calculation, and our rules for which values count, were refined after results on those cases had been seen, though nothing was fitted to them."}, "values": {"host_band_gap_eV": 0.36, "stable_charges": [1, 0], "transition_levels": [{"charges": "+1/0", "rests_on": "a hydrogen-like model with r²SCAN's band mass", "above_valence_band_eV": 0.36, "below_conduction_band_eV": 0.0, "kind": "shallow donor"}]}}, "DD-RSH-CAM": {"method": {"name": "DD-RSH-CAM supercell at one k-point, with the atoms relaxed from where r²SCAN+rVV10 left them after a search in PBEsol, and corrected for its size, with r²SCAN+rVV10's changes of energy in a larger supercell of 128 atoms at four k-points", "program": "Our DFT code, after the semilocal runs in VASP 6.6.1, with our own scripts for the search, the relaxations and the size correction", "known_error": "As it's run here, against 9 measured levels of interstitials (all in Si or Ge), this method was 0.23 eV off on average, or 20% of the gap (54% at worst), and mostly too high, where guessing mid-gap is 26% off. Any that it didn't find in the gap (2) count as at its edge. That missed our pass mark, since it lacked over a fifth of the levels. It gave no value for 1 more. For impurities of all sorts it missed our pass mark in Ge, since it lacked over a fifth of the levels and it often mistook the change from one guest to another: 30 levels were 23% of the gap off on average, and mostly too high. The tests of the method as it's run here weren't blind: the calculation, and our rules for which values count, were refined after results on those cases had been seen, though nothing was fitted to them."}, "values": {"host_band_gap_eV": 0.44, "stable_charges": [1, 0], "transition_levels": [{"charges": "+1/0", "rests_on": "a hydrogen-like model with r²SCAN's band mass", "above_valence_band_eV": 0.44, "below_conduction_band_eV": 0.0, "kind": "shallow donor"}]}}}, "agreement": "The functionals r²SCAN+rVV10, HSE06 and DD-RSH-CAM agree that this defect can turn positive (a donor level), and that it is stable at a charge of +1 and 0. A level counts here however deep it is, and needn't dope the crystal. The one level that can be compared is (+1/0): r²SCAN+rVV10, HSE06 and DD-RSH-CAM make it shallow by the same hydrogen-like model, and differ by under 1% of the gap. These results aren't independent: the hybrids start from r²SCAN+rVV10's structures and spins, or from each other's, and try no other charge, and r²SCAN+rVV10 takes HSE06's band edges.", "formation_energy_from_the_elements_in_mid_gap": {"about": "The guest comes from its element at 0 K, and any atom that it replaces returns to its own, so no compound limits their chemical potentials. The Fermi level is in the middle of HSE06's gap, and each method has its own lowest charge there. The elements have r²SCAN's structures and magnetic orders in each method, but for weak moments and moves worth under 0.05 eV, and any change that r²SCAN found in a larger supercell is added in each. Unless it's noted otherwise, the r²SCAN and rev-vdW-DF2 values are VASP's, shifted by our DFT code's difference from it on single points in r²SCAN. The HSE06 value comes from the same code and supercells as its levels, with no dispersion forces. The rev-vdW-DF2 value comes from single points in VASP on r²SCAN's structures and spins, at each charge within 0.5 eV of the lowest in r²SCAN. HSE06's and rev-vdW-DF2's formation energies haven't been checked against measurements.", "r²SCAN+rVV10": {"program": "VASP, shifted towards our DFT code", "charge": 1, "energy_eV": 0.99}, "HSE06": {"program": "our DFT code", "charge": 1, "energy_eV": 0.75, "by_charge_with_fermi_level_at_valence_band_top_eV": {"+1": 0.56}}, "rev-vdW-DF2": {"program": "VASP, shifted towards our DFT code", "charge": 1, "energy_eV": 0.93}, "agreement": {"on_the_sign": "they agree", "spread_eV": 0.24, "spread_as_percent_of_the_mean_size": 27}}, "explaining_quantities": {"about": "These are for the first supercell, and the charges that came out stable, except those whose energy is only an estimate. Each functional relaxes from the last one's structure, and stops once it's predicted to gain under 8 meV more (16 in r²SCAN, after its first step), so distances may be a few hundredths of an Å off its own minimum, or still the last one's. One k-point can split bonds that should be equal, by as much as 6% for a soft centre in a narrow gap, and so a splitting of that size doesn't show a real distortion. A guest's move off its site may be false too. Orbitals are Kohn–Sham ones at the supercell's one k-point, which misses the band edges, and count from that functional's own valence-band top with no correction for the cell's charge, so they aren't transition levels. The nearest atoms needn't all be bonded.", "host_band_edges_on_r²SCAN+rVV10's_structure_with_the_mean_potentials_aligned": {"r²SCAN+rVV10": {"valence_band_top_eV": 0.0, "conduction_band_bottom_eV": 0.11}, "HSE06": {"valence_band_top_eV": -0.2, "conduction_band_bottom_eV": 0.16}}, "host_static_permittivity_in_HSE06_principal_values": [16.0, 16.0, 16.0], "r²SCAN+rVV10": {"moments_and_shares": "within VASP's atomic spheres", "by_charge": {"+1": {"no_atom_moved_in_this_functional": true, "nearest_atoms_Å": {"Sb": [2.67, 2.68, 2.69], "In": [2.83, 2.83, 2.84]}, "largest_move_of_a_host_atom_Å": 0.1, "the_cell's_moment_μB": 0, "highest_filled_orbital": {"eV": -0.13, "percent_on_the_guest": 2}, "lowest_empty_orbital": {"eV": 1.09, "percent_on_the_guest": 8}}}}, "HSE06": {"moments_and_shares": "Hirshfeld's and Voronoi's, in our DFT code", "by_charge": {"+1": {"nearest_atoms_Å": {"Sb": [2.68, 2.69, 2.7], "In": [2.83, 2.84, 2.84]}, "largest_move_of_a_host_atom_Å": 0.1, "the_cell's_moment_μB": 0, "highest_filled_orbital": {"eV": -0.18, "percent_on_the_guest": 1}, "lowest_empty_orbital": {"eV": 1.46, "percent_on_the_guest": 7}}}}, "DD-RSH-CAM": {"moments_and_shares": "Hirshfeld's and Voronoi's, in our DFT code", "by_charge": {"+1": {"nearest_atoms_Å": {"Sb": [2.69, 2.7, 2.71], "In": [2.84, 2.85, 2.85]}, "largest_move_of_a_host_atom_Å": 0.11, "the_cell's_moment_μB": 0, "highest_filled_orbital": {"eV": -0.17, "percent_on_the_guest": 1}, "lowest_empty_orbital": {"eV": 1.49, "percent_on_the_guest": 6}}}}}, "structure": {"host": {"relaxed_in": "r²SCAN+rVV10", "relaxed_by": "our DFT code", "cell": {"a": 6.521}, "sites": [["In", "4a", 0, 0, 0], ["Sb", "4c", 0.25, 0.25, 0.25]], "starting_structure": "a measured one from the Crystallography Open Database"}, "defect_in_r²SCAN+rVV10": {"supercell_vectors_Å": [[9.781, 0.0, -9.781], [0.0, 9.781, -9.781], [9.781, 9.781, 0.0]], "the_16_nearest_atoms_from_the_guest_by_charge_Å": {"+1": [["Sb", 0.9, 2.34, -0.93], ["Sb", 0.91, -0.91, 2.36], ["Sb", -2.36, -0.92, -0.89], ["In", 2.64, 0.73, 0.71], ["In", -0.74, 0.7, -2.64], ["In", -0.71, -2.65, 0.74], ["Sb", -2.35, 2.35, 2.35], ["In", -0.73, 3.97, 0.73], ["In", -0.72, 0.74, 3.99], ["In", -3.99, 0.73, 0.74], ["In", 2.54, -2.55, -2.54], ["Sb", 0.92, -0.94, -4.2], ["Sb", 0.93, -4.2, -0.92], ["Sb", 4.2, -0.93, -0.93], ["Sb", 4.19, 2.38, 2.37], ["Sb", -2.37, -4.19, 2.38]]}}}, "notes": {"on all the methods": ["Charges from +3 to −3 were calculated, in a supercell of 54 atoms whose images lie 13.8 Å apart. There, at one mean-value k-point, away from Γ, VASP relaxed 35 defect structures with PBEsol, and then, with r²SCAN+rVV10, the best at each charge that the defect held. A relaxation stops, often at its first step in the second functional, once it is predicted to gain under 4 meV more in the first or 8 meV in the second (16 after its first step), and that gain is counted. One that runs out of steps may have up to 50 meV left. The size correction (after Kumagai and Oba) uses a static permittivity of 16.0, from our DFT code's perturbation theory with HSE06. That permittivity may not be converged. Of the structures in PBEsol, 12 began from random places, at a charge of +1. Where PBEsol left other forms near the best there, the lowest few were relaxed in r²SCAN+rVV10 too. Last, five in PBEsol began from the best structure of a nearby charge. That stage found no clearly lower state that is counted.", "Only its likeliest places and some random ones were calculated, so a lower one may have been missed.", "A guest that takes a host atom's site, and leaves that atom between the others, can count as this defect too, but the search often misses such forms. The values aren't compared with those of the two as separate defects, which may cost less.", "With so narrow a gap in r²SCAN the bands are far from parabolic, so the band mass is rough, and so is a shallow level's depth.", "Only the nearest neighbours are listed, so longer bonds may be left out.", "Every value leaves out spin–orbit coupling.", "The host was relaxed with its symmetry kept. On a coarser k-mesh that both codes took, VASP's gap with the supercell's PAW files differs from our DFT code's in HSE06 by +0.021 eV (+5.8%), and in DD-RSH-CAM by +0.098 eV (+22.5%). The conduction-band bottom is set by our DFT code's gap, so depths below it from VASP's cells would change by as much against VASP's own.", "DD-RSH-CAM's share of exact exchange comes from the electronic permittivity in HSE06, since r²SCAN nearly closes the gap, and wasn't made self-consistent. Fitted to the screening in the random-phase approximation on r²SCAN's bands, its inverse range is 1.12 Å⁻¹.", "Spin–orbit coupling closes the host's gap in r²SCAN, or nearly does, and may invert its bands, so that gap's change may understate how far the edges move.", "The search can still miss a lower structure. In 91 settled defects of a random sample, twelve further random starting structures at each charge that they held lowered the least energy at some Fermi level by over 0.1 eV in 11, in r²SCAN's first supercell. The median of those falls was 0.4 eV (17% of the gap), and the largest 1.9 eV. Counting unstable charges too, 27 of 424 states fell by over 0.1 eV. This record's values include no such further random structures.", "To scale any error here, 0.1 eV is 28% of this crystal's gap in HSE06. The tests and other runs of ours that the methods' notes cite mostly used earlier builds of the programs."], "on r²SCAN+rVV10": ["Aligned by the mean electrostatic potential, HSE06's valence-band top lies 0.20 eV below r²SCAN+rVV10's, and its conduction-band bottom 0.05 eV above r²SCAN+rVV10's, whose gap is 0.11 eV with the supercell's settings. Spin–orbit coupling is left out, and may narrow that gap by up to a few tenths of an eV. Unless it is said below, a deep level stays put while those edges move, so its depth changes by that edge's shift.", "With r²SCAN+rVV10, VASP also relaxed the states that are stable or nearly so in a larger supercell, of 128 atoms whose images lie 18.4 Å apart, and corrected them likewise. That changed their energies by +0.05 eV at +1. In that cell they and the perfect crystal were last relaxed with four k-points in place of one, which by itself changed their energies by up to 0.03 eV. The results include those changes, while the structures are the first cell's. Any other charge takes the change of the nearest one that was repeated. Counting from the valence-band top, the first cell alone gave (+1/0) shallow, under 0.01 eV from the conduction-band bottom by a hydrogen-like model.", "The level (+1/0) is shallow: no deeper state of its electron was found by a search that began in PBEsol, and a hydrogen-like model with a calculated band mass of 0.045 free-electron masses binds it by under 0.01 eV.", "At a charge of +1, it has 3 Sb at 2.68 Å and 3 In at 2.83 Å.", "Where Cu has a partly filled d or f shell, its levels are less sure, since r²SCAN misplaces such a shell.", "With the Fermi level at the valence-band top, the formation energy is 2.99 eV at a charge of −1 and 4.55 eV at −2. By these runs those charges are never stable, and in a larger cell the defect may not keep them.", "The chemical potentials rest on energies at 0 K in r²SCAN+rVV10, by our DFT code, of the elements, the host and any competing phases, each relaxed within its symmetry and searched for lower magnetic states in small cells. Those phases were picked from lists of known and predicted crystals by earlier calculations and learned potentials' estimates, so one may have been missed. Unmeasured cells that seem to be only the host with a little of the guest weren't counted."], "on HSE06": ["Our DFT code then relaxed the perfect cell and four of the defect's structures in HSE06, on the same lattice but without dispersion forces. The perfect cell's atoms hardly moved. The valence-band top is the perfect cell's highest level, moved by HSE06's step from its k-point to the true top, and the gap of 0.4 eV is HSE06's by our DFT code. Spin–orbit coupling is left out, and may narrow that gap by up to a few tenths of an eV.", "At each structure's end our DFT code searched for a lower electronic state, with the net spin free. The atoms were held in that search, so it can miss a state that is lower only once they have moved. For the states that count it found none more than 0.03 eV lower.", "With r²SCAN+rVV10, VASP also relaxed the states that are stable or nearly so in a larger supercell, of 128 atoms whose images lie 18.4 Å apart, and corrected them likewise. That changed their energies by +0.05 eV at +1. In that cell they and the perfect crystal were last relaxed with four k-points in place of one, which by itself changed their energies by up to 0.03 eV. HSE06 wasn't run in that cell, and its energies at those charges are given the same changes. Any other charge takes the change of the nearest one that was repeated.", "As the Fermi level rises through the gap, the defect's charge goes from +1 to 0. (+1/0) is shallow: no deeper state of its electron was found, and a hydrogen-like model with a calculated band mass of 0.045 free-electron masses binds it by under 0.01 eV. No negative state was found to be stable in the gap.", "Counting from the valence-band top, the study from r²SCAN+rVV10's energies, in the same gap, has (+1/0) shallow, under 0.01 eV from the conduction-band bottom by a hydrogen-like model.", "At a charge of +1, it has 3 Sb at 2.69 Å and 3 In at 2.84 Å.", "The defect's own relaxation in HSE06 gained 0.01 eV at +1, 0.06 eV at 0, 0.01 eV at −1 and 0.01 eV at −2.", "Where Cu has a partly filled d or f shell, its levels are less sure, since its starting structures and spins come from semilocal functionals, and a hybrid too can misplace such a shell.", "A shallow level's depth isn't the hybrid's own, since the model takes the mass and permittivity that the study in r²SCAN used."], "on DD-RSH-CAM": ["Our DFT code then relaxed the perfect cell and four of the defect's structures in DD-RSH-CAM, on the same lattice but without dispersion forces. The perfect cell's atoms hardly moved. The valence-band top is the perfect cell's highest level, moved by DD-RSH-CAM's step from its k-point to the true top, and the gap of 0.4 eV is DD-RSH-CAM's by our DFT code. Spin–orbit coupling is left out, and may narrow that gap by up to a few tenths of an eV. DD-RSH-CAM's share of exact exchange falls from 100% at short range to 7% at long range, which is the inverse of the crystal's electronic permittivity, and is half way between at 0.4 Å.", "At each structure's end our DFT code searched for a lower electronic state, with the net spin free. The atoms were held in that search, so it can miss a state that is lower only once they have moved. For the states that count it found none more than 0.03 eV lower.", "With r²SCAN+rVV10, VASP also relaxed the states that are stable or nearly so in a larger supercell, of 128 atoms whose images lie 18.4 Å apart, and corrected them likewise. That changed their energies by +0.05 eV at +1. In that cell they and the perfect crystal were last relaxed with four k-points in place of one, which by itself changed their energies by up to 0.03 eV. DD-RSH-CAM wasn't run in that cell, and its energies at those charges are given the same changes. Any other charge takes the change of the nearest one that was repeated.", "As the Fermi level rises through the gap, the defect's charge goes from +1 to 0. (+1/0) is shallow: no deeper state of its electron was found, and a hydrogen-like model with a calculated band mass of 0.045 free-electron masses binds it by under 0.01 eV. No negative state was found to be stable in the gap.", "Counting from the valence-band top, the study from r²SCAN+rVV10's energies, in HSE06's gap of 0.4 eV, has (+1/0) shallow, under 0.01 eV from the conduction-band bottom by a hydrogen-like model.", "At a charge of +1, it has 3 Sb at 2.70 Å and 3 In at 2.85 Å.", "The defect's own relaxation in DD-RSH-CAM gained 0.02 eV at +1, 0.14 eV at 0, 0.02 eV at −1 and 0.02 eV at −2.", "Where Cu has a partly filled d or f shell, its levels are less sure, since its starting structures and spins come from semilocal functionals, and a hybrid too can misplace such a shell.", "A shallow level's depth isn't the hybrid's own, since the model takes the mass and permittivity that the study in r²SCAN used."]}, "run_times": ["HSE06 single point, with a search for lower states, in our DFT code (54 atoms): 302 s on 8 vCPUs (AMD EPYC).", "HSE06 relaxation, with a search for lower states, in our DFT code, 5 runs (54 to 55 atoms): 134 to 4,333 s each on 8 vCPUs (AMD EPYC, Intel Xeon).", "HSE06 band edges of the host in our DFT code (2 atoms): 6 s on 16 vCPUs (AMD EPYC).", "DD-RSH-CAM single point, with a search for lower states, in our DFT code (54 atoms): 335 s on 8 vCPUs (AMD EPYC).", "DD-RSH-CAM relaxation, with a search for lower states, in our DFT code, 5 runs (54 to 55 atoms): 185 to 2,950 s each on 8 vCPUs (AMD EPYC, Intel Xeon).", "DD-RSH-CAM band edges of the host in our DFT code (2 atoms): 7 s on 16 vCPUs (AMD EPYC).", "HSE06 single point of a reference in our DFT code (1 atoms): 14 s on 8 vCPUs (AMD EPYC).", "r²SCAN+rVV10 single point, with a search for lower states, in our DFT code, 2 runs (54 to 55 atoms): 69 to 138 s each on 8 vCPUs (AMD EPYC, Intel Xeon).", "r²SCAN+rVV10 single point of a reference in our DFT code (1 atoms): 3 s on 8 vCPUs (AMD EPYC)."]}